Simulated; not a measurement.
{"formula": "CaLa2MoO6", "space_group": "P2_1/c", "property": "infrared spectrum", "method": {"name": "r²SCAN+U (U = 2.7 eV on Mo), from the harmonic vibrations at Γ and the Born charges, with those charges from Berry phases, and with the electronic permittivity in HSE06", "program": "dft", "known_error": "In our tests of r²SCAN on 200 measured infrared and Raman lines of 41 crystals, half of the frequencies were within 1.6% and nine in ten within 7%, soft ones worst, but no intensity was compared with a measurement; none of those tests was on a magnet."}, "notes": ["In our tests HSE06's electronic permittivity was 5% below the measured one in MnO, and 7 to 25% below PBEsol+U's in four oxides.", "By symmetry, the optical modes are 12Ag + 12Bg, seen in Raman spectra alone; and 17Au + 16Bu, seen in infrared spectra alone.", "Only a few kinds of bond are examined in naming a mode's motion, so it may also stretch others.", "The magnetic order has less symmetry than the atoms, and the modes are averaged over its domains, so any splitting that it causes is left out.", "The lines are at their harmonic, transverse frequencies. Stability away from Γ wasn't calculated. Intensities are areas, averaged over directions and for a mole of the formula as it's written. A relative one has the largest as 100, and is null where symmetry forbids the line. Brackets give the direction of the field that is absorbed. Only the main shares of the kinetic energy are given.", "The remaining notes are on the crystal's structure and ground state.", "The gap in r²SCAN+U may be too narrow, but a U on Mo or W can also open a gap in a crystal that is really a metal.", "r²SCAN+U can choose the wrong magnetic order, or give one to a crystal that really has none."], "caution": "Some of these results are doubtful; see the notes after them.", "structure": {"cell": {"a": 5.756, "b": 5.966, "c": 10.032, "beta": 125.34}, "sites": [["Ca", "2a", 0, 0, 0], ["La", "4e", 0.2649, 0.0548, 0.7468], ["Mo", "2d", 0.5, 0, 0.5], ["O", "4e", 0.1531, 0.044, 0.2675], ["O", "4e", 0.2628, 0.6866, 0.0585], ["O", "4e", 0.386, 0.2179, 0.0636]], "relaxed_in": "r²SCAN+U (U = 2.7 eV on Mo)", "starting_structure": "a calculated one from the Alexandria database"}, "values": {"infrared_active_lines": 33, "strongest_line_cm-1": 332, "its_intensity_km_per_mol": 1173, "total_intensity_km_per_mol": 9980, "highest_polar_longitudinal_frequency_cm-1": 657, "lines": [{"frequency_cm-1": 72, "symmetry": "Au (∥ b)", "relative_intensity": 0, "raman_active": false, "kinetic_energy": "La 66%, Mo 17%, O 17%"}, {"frequency_cm-1": 94, "symmetry": "Ag", "relative_intensity": null, "raman_active": true, "kinetic_energy": "La 89%"}, {"frequency_cm-1": 94, "symmetry": "Au (∥ b)", "relative_intensity": 2, "raman_active": false, "kinetic_energy": "La 84%"}, {"frequency_cm-1": 99, "symmetry": "Bg", "relative_intensity": null, "raman_active": true, "kinetic_energy": "La 87%"}, {"frequency_cm-1": 104, "symmetry": "Ag", "relative_intensity": null, "raman_active": true, "kinetic_energy": "La 80%, O 20%"}, {"frequency_cm-1": 109, "symmetry": "Bu (⊥ b)", "relative_intensity": 5, "raman_active": false, "kinetic_energy": "La 69%, Mo 19%"}, {"frequency_cm-1": 111, "symmetry": "Bg", "relative_intensity": null, "raman_active": true, "kinetic_energy": "La 63%, O 37%"}, {"frequency_cm-1": 114, "symmetry": "Bu (⊥ b)", "relative_intensity": 44, "raman_active": false, "kinetic_energy": "O 44%, La 38%", "motion": "stretches La–O"}, {"frequency_cm-1": 120, "symmetry": "Ag", "relative_intensity": null, "raman_active": true, "kinetic_energy": "La 78%, O 22%"}, {"frequency_cm-1": 141, "symmetry": "Au (∥ b)", "relative_intensity": 0, "raman_active": false, "kinetic_energy": "O 29%, La 27%, Mo 23%"}, {"frequency_cm-1": 148, "symmetry": "Bg", "relative_intensity": null, "raman_active": true, "kinetic_energy": "La 96%"}, {"frequency_cm-1": 151, "symmetry": "Bu (⊥ b)", "relative_intensity": 32, "raman_active": false, "kinetic_energy": "Mo 34%, O 29%, La 24%"}, {"frequency_cm-1": 159, "symmetry": "Bu (⊥ b)", "relative_intensity": 22, "raman_active": false, "kinetic_energy": "Mo 37%, La 32%, O 19%"}, {"frequency_cm-1": 160, "symmetry": "Au (∥ b)", "relative_intensity": 34, "raman_active": false, "kinetic_energy": "Mo 43%, O 27%, La 22%", "motion": "shifts MoO₆ groups"}, {"frequency_cm-1": 169, "symmetry": "Au (∥ b)", "relative_intensity": 22, "raman_active": false, "kinetic_energy": "Mo 46%, La 24%, O 22%"}, {"frequency_cm-1": 177, "symmetry": "Bg", "relative_intensity": null, "raman_active": true, "kinetic_energy": "O 66%, La 34%", "motion": "turns MoO₆ groups"}, {"frequency_cm-1": 200, "symmetry": "Ag", "relative_intensity": null, "raman_active": true, "kinetic_energy": "O 66%, La 34%", "motion": "turns MoO₆ groups"}, {"frequency_cm-1": 214, "symmetry": "Au (∥ b)", "relative_intensity": 28, "raman_active": false, "kinetic_energy": "O 57%, Ca 32%", "motion": "bends MoO₆ groups"}, {"frequency_cm-1": 216, "symmetry": "Ag", "relative_intensity": null, "raman_active": true, "kinetic_energy": "O 84%, La 16%", "motion": "turns MoO₆ groups"}, {"frequency_cm-1": 234, "symmetry": "Au (∥ b)", "relative_intensity": 4, "raman_active": false, "kinetic_energy": "O 61%, Ca 21%, Mo 17%", "motion": "bends MoO₆ groups"}, {"frequency_cm-1": 235, "symmetry": "Bg", "relative_intensity": null, "raman_active": true, "kinetic_energy": "O 98%", "motion": "turns MoO₆ groups"}, {"frequency_cm-1": 250, "symmetry": "Au (∥ b)", "relative_intensity": 7, "raman_active": false, "kinetic_energy": "O 71%, Ca 27%", "motion": "bends MoO₆ groups"}, {"frequency_cm-1": 253, "symmetry": "Bu (⊥ b)", "relative_intensity": 18, "raman_active": false, "kinetic_energy": "Ca 56%, O 31%"}, {"frequency_cm-1": 255, "symmetry": "Bu (⊥ b)", "relative_intensity": 25, "raman_active": false, "kinetic_energy": "O 47%, Ca 30%, Mo 18%", "motion": "bends MoO₆ groups"}, {"frequency_cm-1": 269, "symmetry": "Bu (⊥ b)", "relative_intensity": 13, "raman_active": false, "kinetic_energy": "O 65%, Ca 30%", "motion": "bends MoO₆ groups"}, {"frequency_cm-1": 281, "symmetry": "Ag", "relative_intensity": null, "raman_active": true, "kinetic_energy": "O 99%", "motion": "bends MoO₆ groups"}, {"frequency_cm-1": 281, "symmetry": "Bu (⊥ b)", "relative_intensity": 16, "raman_active": false, "kinetic_energy": "Ca 42%, Mo 32%, O 27%"}, {"frequency_cm-1": 285, "symmetry": "Bg", "relative_intensity": null, "raman_active": true, "kinetic_energy": "O 92%", "motion": "turns MoO₆ groups"}, {"frequency_cm-1": 292, "symmetry": "Au (∥ b)", "relative_intensity": 5, "raman_active": false, "kinetic_energy": "Ca 71%, Mo 17%"}, {"frequency_cm-1": 299, "symmetry": "Bu (⊥ b)", "relative_intensity": 7, "raman_active": false, "kinetic_energy": "O 50%, Ca 27%, Mo 21%", "motion": "bends MoO₆ groups"}, {"frequency_cm-1": 301, "symmetry": "Au (∥ b)", "relative_intensity": 0, "raman_active": false, "kinetic_energy": "O 43%, Ca 40%", "motion": "stretches La–O"}, {"frequency_cm-1": 306, "symmetry": "Au (∥ b)", "relative_intensity": 49, "raman_active": false, "kinetic_energy": "O 43%, Mo 28%, Ca 27%", "motion": "bends MoO₆ groups"}, {"frequency_cm-1": 323, "symmetry": "Au (∥ b)", "relative_intensity": 15, "raman_active": false, "kinetic_energy": "O 77%", "motion": "bends MoO₆ groups"}, {"frequency_cm-1": 328, "symmetry": "Ag", "relative_intensity": null, "raman_active": true, "kinetic_energy": "O 99%", "motion": "stretches La–O"}, {"frequency_cm-1": 332, "symmetry": "Bu (⊥ b)", "relative_intensity": 100, "raman_active": false, "kinetic_energy": "O 77%", "motion": "bends MoO₆ groups"}, {"frequency_cm-1": 339, "symmetry": "Bg", "relative_intensity": null, "raman_active": true, "kinetic_energy": "O 93%", "motion": "bends MoO₆ groups"}, {"frequency_cm-1": 340, "symmetry": "Bu (⊥ b)", "relative_intensity": 49, "raman_active": false, "kinetic_energy": "Ca 38%, O 34%, Mo 20%"}, {"frequency_cm-1": 367, "symmetry": "Bu (⊥ b)", "relative_intensity": 85, "raman_active": false, "kinetic_energy": "O 65%, Mo 25%", "motion": "bends MoO₆ groups"}, {"frequency_cm-1": 376, "symmetry": "Ag", "relative_intensity": null, "raman_active": true, "kinetic_energy": "O 100%", "motion": "bends MoO₆ groups"}, {"frequency_cm-1": 383, "symmetry": "Ag", "relative_intensity": null, "raman_active": true, "kinetic_energy": "O 100%", "motion": "bends MoO₆ groups"}, {"frequency_cm-1": 384, "symmetry": "Au (∥ b)", "relative_intensity": 14, "raman_active": false, "kinetic_energy": "O 69%, Mo 20%", "motion": "bends MoO₆ groups"}, {"frequency_cm-1": 388, "symmetry": "Bg", "relative_intensity": null, "raman_active": true, "kinetic_energy": "O 99%", "motion": "bends MoO₆ groups"}, {"frequency_cm-1": 428, "symmetry": "Au (∥ b)", "relative_intensity": 1, "raman_active": false, "kinetic_energy": "O 88%", "motion": "bends MoO₆ groups"}, {"frequency_cm-1": 436, "symmetry": "Bu (⊥ b)", "relative_intensity": 7, "raman_active": false, "kinetic_energy": "O 94%", "motion": "bends MoO₆ groups"}, {"frequency_cm-1": 439, "symmetry": "Bg", "relative_intensity": null, "raman_active": true, "kinetic_energy": "O 100%", "motion": "bends MoO₆ groups"}, {"frequency_cm-1": 462, "symmetry": "Bu (⊥ b)", "relative_intensity": 18, "raman_active": false, "kinetic_energy": "O 94%", "motion": "stretches Mo–O antisymmetrically"}, {"frequency_cm-1": 469, "symmetry": "Au (∥ b)", "relative_intensity": 76, "raman_active": false, "kinetic_energy": "O 91%", "motion": "stretches Mo–O antisymmetrically"}, {"frequency_cm-1": 481, "symmetry": "Ag", "relative_intensity": null, "raman_active": true, "kinetic_energy": "O 100%", "motion": "stretches Mo–O antisymmetrically"}, {"frequency_cm-1": 484, "symmetry": "Bu (⊥ b)", "relative_intensity": 61, "raman_active": false, "kinetic_energy": "O 90%", "motion": "stretches Mo–O antisymmetrically"}, {"frequency_cm-1": 497, "symmetry": "Au (∥ b)", "relative_intensity": 25, "raman_active": false, "kinetic_energy": "O 86%", "motion": "stretches Mo–O antisymmetrically"}, {"frequency_cm-1": 504, "symmetry": "Bu (⊥ b)", "relative_intensity": 55, "raman_active": false, "kinetic_energy": "O 89%", "motion": "stretches Mo–O antisymmetrically"}, {"frequency_cm-1": 520, "symmetry": "Ag", "relative_intensity": null, "raman_active": true, "kinetic_energy": "O 100%", "motion": "stretches Mo–O antisymmetrically"}, {"frequency_cm-1": 522, "symmetry": "Bg", "relative_intensity": null, "raman_active": true, "kinetic_energy": "O 100%", "motion": "stretches Mo–O antisymmetrically"}, {"frequency_cm-1": 537, "symmetry": "Au (∥ b)", "relative_intensity": 10, "raman_active": false, "kinetic_energy": "O 83%, Mo 15%", "motion": "stretches Mo–O antisymmetrically"}, {"frequency_cm-1": 588, "symmetry": "Bg", "relative_intensity": null, "raman_active": true, "kinetic_energy": "O 99%", "motion": "stretches Mo–O antisymmetrically"}, {"frequency_cm-1": 663, "symmetry": "Bg", "relative_intensity": null, "raman_active": true, "kinetic_energy": "O 99%", "motion": "stretches Mo–O symmetrically"}, {"frequency_cm-1": 664, "symmetry": "Ag", "relative_intensity": null, "raman_active": true, "kinetic_energy": "O 100%", "motion": "stretches Mo–O symmetrically"}]}, "ground_state": {"method": "r²SCAN+U", "program": "dft", "energy_above_hull_meV_per_atom": 1, "magnetic_order": "antiferromagnetic"}, "notes_on_the_results": {"notes": ["The second strongest line, at 367 cm⁻¹, is 85% as strong as the strongest, so a small error could make them change places.", "The Born charges, as means over directions and each element's atoms, are 2.69 for Ca, 4.22 for La, 4.55 for Mo and −2.62 for O. A line's dipole needn't follow from the mean Born charges, since their principal values run from 3.51 to 5.18 for Mo and from −3.90 to −1.84 for O."]}, "run_times": {"this_property": ["r²SCAN+U finite-difference Γ-point phonons with their ground state (40 atoms, 36 k-points, spin-polarised): 42 min on 16 vCPUs (AMD EPYC).", "r²SCAN+U single point with Berry-phase polarisation, 61 runs (40 atoms, 60 k-points, spin-polarised): 42 s to 2.4 min each on 16 vCPUs, summing to 1.8 h.", "HSE06 single point (40 atoms, 12 k-points, spin-polarised): 26 min on 16 vCPUs (AMD EPYC).", "HSE06 DFPT permittivity and Born charges with their ground state (40 atoms, 12 k-points, further k-points of its own for the field's response, spin-polarised): 11 min on 32 vCPUs (AMD EPYC).", "Together these used 53 vCPU-hours."]}}